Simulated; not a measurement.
{"film": "amorphous InGaZnO₄", "guest": "Pb", "charge": "+2", "method": "Plane-wave PAW DFT in our DFT code, at Γ, in fixed periodic cells with one added atom of the guest. Many starts were proposed by a learned potential, and r²SCAN found every structure here, with a cutoff of 330 eV, coarse grids and a held total spin. Energies are single points at those structures, with a free spin and the program's search for lower electronic states, in r²SCAN, r²SCAN+rVV10 and PBEsol at 570 eV, and in HSE06 and DD-PBE0 at 510 eV. (The cutoffs are smooth, and the program's warnings quote their upper ends, 10% higher.) Another method may prefer another site, spin or path than r²SCAN's. DD-PBE0 is PBE0 with 1/ε∞ of exact exchange, here 0.25. A full shell with a wide gap was tested for a magnetic state only in r²SCAN. There is no spin–orbit coupling, and no thermal or zero-point term. A cell's highest filled and lowest empty Kohn–Sham levels are given where they lie at the guest, shifted for its images, which can put them outside the gap.", "cells": "The film is modelled by 6 periodic cells, with no surface, which were chosen from 8 for a low energy and a wide gap. First the learned potential PET-MAD-S 1.6 quenched them from the melt at a median rate of about 60 K/ps, with springs to keep hot anions from pairing. r²SCAN, in an earlier build of our DFT code, then aged each by keeping whichever of over 100 local disturbances lowered it, and r²SCAN+rVV10 relaxed it to zero stress. This record uses 3 of them.", "check_against_measurements": "This film and charge haven't been checked. In the method's main check, which it missed, singly charged ions' barriers in SiO₂ and As₂Se₃ were about a quarter too low. Six looser comparisons were from 56% too low to 31% too high, and four disputed or doubtful measurements were missed by factors of 2 to 9.", "known_errors": "Cells' barriers scatter by a median 21% of their mean. A missed chain leaves a barrier too high, and a missed site too low. Searched twice as hard from another seed, 11 barriers under 2.8 eV moved by a mean of 7% (37% at worst). Higher ones are usually too high: 11 moved by a mean of 12% (39% at worst), mostly downwards. The RPA, at r²SCAN's structures, differed from 113 full shells' barriers by a mean of 4%, and VASP's r²SCAN from 14 barriers by 1%. In cells four times as large, 9 barriers at charge +1 moved by a mean of 1.4%, and 3 other saddles weren't found again. Real films have rarer and deeper traps, and other defects, than a few small cells do.", "film_alone": {"atoms_in_a_cell": {"Ga": 15, "In": 15, "O": 60, "Zn": 15}, "density_g_per_cm3": 6.12, "r²SCAN_permittivity_at_Γ_as_a_median_of_three_cells": {"static": 12.6, "optical": 3.97}, "gap_at_Γ_eV": {"r²SCAN": 1.51, "r²SCAN+rVV10": 1.47, "PBEsol": 0.96, "HSE06": 2.66, "DD-PBE0": 3.38}}, "definitions": "A cell's barrier is the highest top on the lowest chain of hops found that takes the guest from its lowest site to a site at least 10 Å away, and counts from the lowest site. The search, in r²SCAN, pulled the guest from the low sites in many directions, ran elastic bands between some of them, converged the saddles that mattered, and relaxed to both sides of each. The other methods were run only at the first site and r²SCAN's one or two highest tops, so they can miss their own highest. It's that atom's own barrier, with no field and no other defect. The charge is the whole cell's, and the barrier has no correction for its images. The film's strain energy is that of its atoms as they stand, with the guest taken away, over the untouched film. Its lasting change compares the last site with the first, each emptied and relaxed. Two of the film's atoms count as bonded up to 0.33 Å over their covalent radii's sum, unless both are Si, Ge, B or P and they share two or more N, O or C neighbours. A bond is listed as broken or made only if their distance also changes by over 0.5 Å, and a metal's contacts with metals, Si or Ge aren't listed.", "this_charge's_mean_energy_over_the_stablest_at_mid-gap_eV": {"r²SCAN": 0.0, "HSE06": 0.0}, "mean_barrier_eV": {"r²SCAN": 3.07, "r²SCAN+rVV10": 3.05, "PBEsol": 2.87, "HSE06": 3.15, "DD-PBE0": 3.15}, "methods_spread_percent_of_r²SCAN's": 9, "methods_agree_on_the_cells'_order": true, "rates": {"about": "log₁₀ of the rate a second of such a move, from each method's mean barrier, with an assumed prefactor of 10¹³ a second, no field, and the film and the charge unchanged. An error of 0.2 eV is 1.5 powers of ten at 400 °C.", "100 °C": {"r²SCAN": -28.5, "r²SCAN+rVV10": -28.2, "PBEsol": -25.8, "HSE06": -29.5, "DD-PBE0": -29.5, "r²SCAN's_slowest_and_fastest_cells": [-33.6, -22.6]}, "400 °C": {"r²SCAN": -10.0, "r²SCAN+rVV10": -9.8, "PBEsol": -8.5, "HSE06": -10.6, "DD-PBE0": -10.6, "r²SCAN's_slowest_and_fastest_cells": [-12.8, -6.7]}}, "by_cell": {"cell 1": {"search": "9 paths that a learned potential proposed, 557 pulls and 20 bands met 140 sites and 41 converged saddles, in 14,369 force calls, of which the last 3,568 gained little or nothing. It had gone on from a lower site that was found after it first ended.", "barrier_eV": {"r²SCAN": 2.63, "r²SCAN+rVV10": 2.61, "PBEsol": 2.33, "HSE06": 2.75, "DD-PBE0": 2.75}, "r²SCAN": {"lowest_site": {"film's_bonds_changed": {"broken": {"Ga–O": 1, "In–O": 3, "Zn–O": 1}, "made": {"Ga–O": 1, "In–O": 3}}, "neighbours_Å": "O 2.16, O 2.48, O 2.56, O 2.59, Ga 3.19", "guest's_Bader_charge_e": 1.42, "cell's_moment_μB": 0, "highest_filled_level": {"over_the_film's_valence_edge_eV": -0.4, "share_on_the_guest": 0.18}, "film's_strain_energy_eV": 2.8, "atoms_within_3.6_Å_of_the_guest_xyz": "O 1.53 -0.75 1.34; O 1.19 1.08 -1.89; O -1.97 0.04 1.64; O 1.00 -2.04 -1.24; O 1.51 2.24 0.50; O -1.99 2.19 -0.22; Zn 2.14 1.00 1.91; O -2.79 -0.77 -1.03; O -1.42 -2.51 1.30; Ga -2.65 1.03 -1.45; Ga -2.78 -1.42 0.77; In 2.52 -2.28 0.34; In 2.22 -0.69 -2.55; Zn -1.10 0.81 3.28; O -1.64 0.98 -3.04"}, "highest_top": {"distance_from_the_lowest_site_Å": 6.1, "film's_bonds_changed_since_then": {"broken": {"Ga–O": 1, "In–O": 3, "Zn–O": 4}, "made": {"Ga–O": 1, "In–O": 3, "Zn–O": 3}}, "neighbours_Å": "O 2.24, O 2.28, O 2.39, O 2.47, O 2.62, Zn 3.09", "guest's_Bader_charge_e": 1.42, "cell's_moment_μB": 0, "highest_filled_level": {"over_the_film's_valence_edge_eV": -0.42, "share_on_the_guest": 0.18}, "film's_strain_energy_eV": 4.72, "atoms_within_3.6_Å_of_the_guest_xyz": "O 0.34 1.80 -1.28; O 1.95 0.71 0.94; O -1.96 1.20 0.67; O -0.63 -0.58 2.32; O -2.03 -0.92 -1.38; Ga 1.15 -0.98 2.66; Zn 0.95 -2.94 -0.05; Ga -2.90 0.71 -0.92; O -0.95 -2.91 0.64; O 1.97 -2.08 1.35; In 2.49 1.77 -0.93; O 0.94 -2.33 -1.98; Zn -0.77 -1.54 -2.70; Ga -2.34 0.44 2.48; Zn 3.27 -0.99 0.38; O 3.12 -0.26 -1.52; Ga -2.11 -2.71 -0.76"}, "hops": [{"top_eV": 1.16, "neighbours_at_the_top_Å": "O 2.22, O 2.46, O 2.57, O 2.60, O 2.64", "next_site_eV": 0.24, "neighbours_there_Å": "O 2.22, O 2.31, O 2.44, In 3.12", "guest_moves_Å": 0.5, "film's_largest_move_Å": 2.4, "lesser_sites_passed": 2}, {"top_eV": 2.21, "neighbours_at_the_top_Å": "O 2.24, O 2.41, O 2.42, O 2.63", "next_site_eV": 1.83, "neighbours_there_Å": "O 2.10, O 2.36, O 2.48, O 2.53, Zn 2.73, In 3.06", "guest_moves_Å": 2.7, "film's_largest_move_Å": 0.7, "lesser_sites_passed": 1}, {"top_eV": 2.28, "neighbours_at_the_top_Å": "O 2.20, O 2.25, O 2.44, O 2.55, Zn 2.68, O 2.68", "next_site_eV": 0.85, "neighbours_there_Å": "O 2.35, O 2.44, O 2.48, O 2.49, O 2.55, O 2.56", "guest_moves_Å": 1.1, "film's_largest_move_Å": 2.2, "lesser_sites_passed": 3}, {"top_eV": 2.54, "neighbours_at_the_top_Å": "O 2.25, O 2.42, O 2.47, O 2.54, O 2.65, Zn 2.92", "next_site_eV": 2.24, "neighbours_there_Å": "O 2.23, O 2.39, O 2.52, O 2.55, O 2.58, Zn 3.10", "guest_moves_Å": 2.8, "film's_largest_move_Å": 2.7, "lesser_sites_passed": 2}, {"top_eV": 2.63, "neighbours_at_the_top_Å": "O 2.24, O 2.28, O 2.39, O 2.47, O 2.62, Zn 3.09", "next_site_eV": 1.85, "neighbours_there_Å": "O 2.21, O 2.29, O 2.33, O 2.46, O 2.47", "guest_moves_Å": 1.1, "film's_largest_move_Å": 2.3, "lesser_sites_passed": 1}, {"top_eV": 2.48, "neighbours_at_the_top_Å": "O 2.36, O 2.41, O 2.45, O 2.62, O 2.62", "next_site_eV": 0.24, "neighbours_there_Å": "O 2.22, O 2.31, O 2.44, In 3.12", "guest_moves_Å": 4.4, "film's_largest_move_Å": 3.1, "lesser_sites_passed": 2}], "film's_bonds_changed_at_the_end": {"broken": {"Ga–O": 1, "In–O": 2, "Zn–O": 1}, "made": {"Ga–O": 1, "In–O": 2, "Zn–O": 2}}, "lasting_change_in_the_film_eV": -0.41}}, "cell 2": {"search": "5 paths that a learned potential proposed, 232 pulls and 8 bands met 128 sites and 30 converged saddles, in 11,268 force calls, of which the last 5,043 gained little or nothing.", "barrier_eV": {"r²SCAN": 3.12, "r²SCAN+rVV10": 3.11, "PBEsol": 2.99, "HSE06": 3.23, "DD-PBE0": 3.24}, "r²SCAN": {"lowest_site": {"film's_bonds_changed": {"broken": {"Ga–O": 2, "In–O": 5, "Zn–O": 4}, "made": {"In–O": 6, "Zn–O": 4}}, "neighbours_Å": "O 2.31, O 2.40, O 2.44, O 2.50, O 2.56", "guest's_Bader_charge_e": 1.51, "cell's_moment_μB": 0, "highest_filled_level": {"over_the_film's_valence_edge_eV": -0.14, "share_on_the_guest": 0.15}, "film's_strain_energy_eV": 3.35, "atoms_within_3.6_Å_of_the_guest_xyz": "O -1.70 1.04 1.16; O 1.25 1.40 -1.50; O -0.98 -2.20 0.42; O 2.33 -0.67 0.60; O -1.39 -0.18 -2.15; O 1.39 -1.63 -2.08; O -0.04 -0.91 2.90; Zn 1.70 -1.41 2.25; Zn -1.23 0.85 3.03; In -2.12 -2.31 -1.30; O -0.84 3.24 -0.63; Zn -1.72 -1.91 2.26; In -0.31 2.53 -2.48; O -3.46 -0.77 -0.45; Ga -3.10 0.51 -1.75"}, "highest_top": {"distance_from_the_lowest_site_Å": 3.4, "film's_bonds_changed_since_then": {"broken": {"In–O": 5, "Zn–O": 7}, "made": {"Ga–O": 2, "In–O": 6, "Zn–O": 7}}, "neighbours_Å": "O 2.19, O 2.27, O 2.36, O 2.64, Zn 2.92", "guest's_Bader_charge_e": 1.41, "cell's_moment_μB": 0, "film's_strain_energy_eV": 5.28, "atoms_within_3.6_Å_of_the_guest_xyz": "O -1.45 0.49 1.58; O 2.25 -0.31 -0.06; O -0.22 1.20 -2.02; O 0.71 -1.17 2.26; O 1.46 2.39 0.45; Zn -1.92 -0.19 -2.19; Ga 2.48 -0.62 1.74; O -1.53 2.74 -0.20; Zn 1.99 -1.94 -1.54; O -3.04 -0.60 -0.74; Ga -0.73 -0.25 3.18; Zn -2.85 -1.22 1.11; Ga 0.77 0.27 -3.22; Ga -2.28 2.09 1.35; O -0.54 -1.15 -3.20; O 0.44 -3.22 -1.45"}, "hops": [{"top_eV": 1.88, "neighbours_at_the_top_Å": "O 2.33, O 2.33, O 2.34, O 2.56, O 2.62", "next_site_eV": 1.61, "neighbours_there_Å": "O 2.27, O 2.35, O 2.39, O 2.56", "guest_moves_Å": 2.0, "film's_largest_move_Å": 2.2, "lesser_sites_passed": 1}, {"top_eV": 1.89, "neighbours_at_the_top_Å": "O 2.25, O 2.35, O 2.44, O 2.49, In 3.05, Zn 3.17", "next_site_eV": 0.91, "neighbours_there_Å": "O 2.31, O 2.43, O 2.53, O 2.58, O 2.61", "guest_moves_Å": 0.7, "film's_largest_move_Å": 1.6, "lesser_sites_passed": 4}, {"top_eV": 2.79, "neighbours_at_the_top_Å": "O 2.29, O 2.31, O 2.44, O 2.55, O 2.67, Zn 2.81, Zn 2.86", "next_site_eV": 2.11, "neighbours_there_Å": "O 2.13, O 2.17, O 2.40, O 2.52, Zn 3.11, Zn 3.24, Zn 3.28", "guest_moves_Å": 0.6, "film's_largest_move_Å": 4.0, "lesser_sites_passed": 2}, {"top_eV": 3.12, "neighbours_at_the_top_Å": "O 2.19, O 2.27, O 2.36, O 2.64, Zn 2.92", "next_site_eV": 1.22, "neighbours_there_Å": "O 2.30, O 2.36, O 2.46, O 2.55, Zn 2.93", "guest_moves_Å": 2.9, "film's_largest_move_Å": 2.1, "lesser_sites_passed": 1}, {"top_eV": 3.09, "neighbours_at_the_top_Å": "O 2.27, O 2.43, O 2.44, O 2.46, Zn 2.77, Zn 3.11", "next_site_eV": 0.83, "neighbours_there_Å": "O 2.22, O 2.31, O 2.35, O 2.41, O 2.53", "guest_moves_Å": 5.0, "film's_largest_move_Å": 2.5, "lesser_sites_passed": 3}, {"top_eV": 2.11, "neighbours_at_the_top_Å": "O 2.20, O 2.29, O 2.52, O 2.65, Zn 3.13", "next_site_eV": 2.11, "neighbours_there_Å": "O 2.19, O 2.31, O 2.40, O 2.67, Zn 3.13", "guest_moves_Å": 2.0, "film's_largest_move_Å": 2.8, "lesser_sites_passed": 1}], "film's_bonds_changed_at_the_end": {"broken": {"In–O": 6, "Zn–O": 10}, "made": {"Ga–O": 4, "In–O": 6, "Zn–O": 8}}, "lasting_change_in_the_film_eV": 0.5}}, "cell 3": {"search": "10 paths that a learned potential proposed, 612 pulls and 23 bands met 254 sites and 72 converged saddles, in 26,344 force calls, of which the last 5,631 gained little or nothing. It had gone on from a lower site that was found after it first ended.", "barrier_eV": {"r²SCAN": 3.45, "r²SCAN+rVV10": 3.44, "PBEsol": 3.27, "HSE06": 3.46, "DD-PBE0": 3.47}, "r²SCAN": {"lowest_site": {"film's_bonds_changed": {"broken": {"Ga–O": 4, "Zn–O": 6}, "made": {"Ga–O": 3, "Zn–O": 5}}, "neighbours_Å": "O 2.29, O 2.29, O 2.39, O 2.46, Zn 2.80", "guest's_Bader_charge_e": 1.48, "cell's_moment_μB": 0, "highest_filled_level": {"over_the_film's_valence_edge_eV": -0.07, "share_on_the_guest": 0.16}, "film's_strain_energy_eV": 2.94, "atoms_within_3.6_Å_of_the_guest_xyz": "O 1.19 1.86 -0.59; O -0.11 -0.09 2.29; O -1.86 -1.31 -0.74; O 1.25 -2.10 -0.28; Zn -0.33 -2.32 -1.54; O 2.64 -0.02 1.22; O -1.99 1.68 -1.58; O -1.06 2.73 1.00; Ga 2.83 1.49 0.15; O -2.87 0.96 1.47; Ga -2.56 2.19 0.08; O 0.12 -1.43 -3.19; In -1.09 1.71 2.87; Ga 0.43 3.49 0.25"}, "highest_top": {"distance_from_the_lowest_site_Å": 4.6, "film's_bonds_changed_since_then": {"broken": {"Ga–O": 3, "In–O": 5, "Zn–O": 6}, "made": {"Ga–O": 3, "In–O": 3, "Zn–O": 6}}, "neighbours_Å": "O 2.19, O 2.28, O 2.31, O 2.61, In 3.10, Zn 3.12", "guest's_Bader_charge_e": 1.36, "cell's_moment_μB": 0, "highest_filled_level": {"over_the_film's_valence_edge_eV": -0.37, "share_on_the_guest": 0.14}, "film's_strain_energy_eV": 5.56, "atoms_within_3.6_Å_of_the_guest_xyz": "O 0.33 -1.91 -1.01; O 1.77 0.62 1.30; O -0.73 1.07 -1.92; O 2.23 -0.17 -1.35; Zn 2.57 -0.95 0.64; O -2.22 1.22 1.45; In -0.68 -0.92 -2.77; O -2.58 -0.97 -1.35; In -0.82 2.81 1.01; Zn -3.11 -0.14 0.28; O -1.33 -1.43 2.65; O 0.98 3.24 0.13; O 1.76 -2.23 1.98; Ga -2.31 1.95 -1.74; Zn 2.57 2.35 0.76; Ga 0.44 -1.68 3.12"}, "hops": [{"top_eV": 1.66, "neighbours_at_the_top_Å": "O 2.29, O 2.34, O 2.40, O 2.54, O 2.67, Zn 2.78", "next_site_eV": 0.95, "neighbours_there_Å": "O 2.23, O 2.25, O 2.42, O 2.57", "guest_moves_Å": 2.6, "film's_largest_move_Å": 3.1, "lesser_sites_passed": 6}, {"top_eV": 3.45, "neighbours_at_the_top_Å": "O 2.19, O 2.28, O 2.31, O 2.61, In 3.10, Zn 3.12", "next_site_eV": 1.11, "neighbours_there_Å": "O 2.29, O 2.34, O 2.35, O 2.37, O 2.61, O 2.70", "guest_moves_Å": 5.5, "film's_largest_move_Å": 2.8, "lesser_sites_passed": 5}, {"top_eV": 2.4, "neighbours_at_the_top_Å": "O 2.24, O 2.27, O 2.38, O 2.57, O 2.65", "next_site_eV": 1.53, "neighbours_there_Å": "O 2.21, O 2.33, O 2.39, O 2.57, O 2.66, Zn 3.16", "guest_moves_Å": 2.8, "film's_largest_move_Å": 2.3, "lesser_sites_passed": 2}, {"top_eV": 2.92, "neighbours_at_the_top_Å": "O 2.20, O 2.25, O 2.37, O 2.56, O 2.61, Zn 2.98", "next_site_eV": 1.64, "neighbours_there_Å": "O 2.25, O 2.29, O 2.38, O 2.43", "guest_moves_Å": 1.5, "film's_largest_move_Å": 1.8, "lesser_sites_passed": 1}, {"top_eV": 2.72, "neighbours_at_the_top_Å": "O 2.25, O 2.26, O 2.49, Zn 2.85, Ga 3.08", "next_site_eV": 1.66, "neighbours_there_Å": "O 2.35, O 2.36, O 2.47, O 2.48, O 2.52", "guest_moves_Å": 2.9, "film's_largest_move_Å": 2.1, "lesser_sites_passed": 5}, {"top_eV": 2.78, "neighbours_at_the_top_Å": "O 2.14, O 2.29, O 2.34, O 2.63, O 2.63, In 2.86", "next_site_eV": 2.1, "neighbours_there_Å": "O 2.12, O 2.18, O 2.24, O 2.31, O 2.69, In 2.73", "guest_moves_Å": 2.3, "film's_largest_move_Å": 2.1, "lesser_sites_passed": 4}], "film's_bonds_changed_at_the_end": {"broken": {"Ga–O": 3, "In–O": 4, "Zn–O": 7}, "made": {"Ga–O": 4, "In–O": 1, "Zn–O": 8}}, "lasting_change_in_the_film_eV": -0.38}}}, "doubts": ["Some of these results are doubtful; see the notes after them."], "notes_on_the_results": {"doubts": ["In cell 1 the guest leaves the film damaged, so a lower way probably exists, which may be a collective one."]}, "run_times": ["further relaxations at one charge, in r²SCAN at the searches' cutoff, in our DFT code, 3 runs (106 atoms): 1,185 to 2,614 s each on 8 vCPUs (AMD EPYC, Intel Xeon).", "a stretch of the search for hops, in r²SCAN at the searches' cutoff, in our DFT code, 12 runs (106 atoms): 6 to 8,363 s each on 16 vCPUs (AMD EPYC, Intel Xeon).", "searches for saddles and their ends with a learned potential, and not DFT, 10 runs (106 atoms): 299 to 761 s each on one shared H100.", "saddles from proposed paths, in r²SCAN at the searches' cutoff, in our DFT code, 3 runs (106 atoms): 1,082 to 4,244 s each on 8 vCPUs (AMD EPYC 9755, Intel Xeon).", "relaxations of the film with the guest taken out, in r²SCAN at the searches' cutoff, in our DFT code, 6 runs (105 atoms): 206 to 493 s each on 4 vCPUs (AMD EPYC, AMD EPYC 9755).", "single points in r²SCAN, with the search for lower states, in our DFT code, 15 runs (105 to 106 atoms): 96 to 1,067 s each on 8 vCPUs (AMD EPYC, AMD EPYC 9755, Intel Xeon).", "a stretch of the search for hops, in r²SCAN at the searches' cutoff, in our DFT code, 4 runs (106 atoms): 316 to 1,046 s each on one H100.", "saddles from proposed paths, in r²SCAN at the searches' cutoff, in our DFT code, 2 runs (106 atoms): 89 to 166 s each on one H100.", "single points in r²SCAN, then r²SCAN+rVV10, then PBEsol, with the search for lower states, in our DFT code, 8 runs (106 atoms): 81 to 250 s each on 8 vCPUs (AMD EPYC, AMD EPYC 9755, Intel Xeon).", "single points in HSE06, then DD-PBE0, with the search for lower states, in our DFT code, 6 runs (106 atoms): 16 to 49 s each on one H100.", "single points in HSE06, then DD-PBE0, with the search for lower states, in our DFT code, 2 runs (106 atoms): 195 to 452 s each on 16 vCPUs (Intel Xeon).", "bands that could complete a lower chain, in r²SCAN at the searches' cutoff, in our DFT code (106 atoms): 60 s on one H100."]}